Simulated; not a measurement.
{"formula": "ZnS", "space_group": "P6_3mc", "property": "relaxed structure and ground state", "method": {"name": "SCAN", "program": "VASP 6.6.1", "in_general": "The crystal is relaxed with density functional theory in VASP, a plane-wave PAW code, using SCAN, a meta-GGA functional, with spin. DFT starts from a learned potential's guess (PET-MAD or PET-OMat) where that lies near the starting structure, and from the starting structure too where the guess goes far. A few collinear magnetic orders are tried wherever a moment survives, and the relaxation keeps the starting symmetry unless such an order lowers it. All this is at 0 K, for perfectly ordered crystals, without zero-point energy, spin–orbit coupling, a Hubbard U or long-range dispersion forces. VASP gives the energies, forces and stresses, and our own optimiser moves the atoms and the cell, with the stress corrected for the finite cutoff."}, "structure": {"cell": {"a": 3.794, "c": 6.227}, "sites": [["Zn", "2b", "1/3", "2/3", 0], ["S", "2b", "1/3", "2/3", 0.374]], "relaxed_in": "SCAN", "starting_structure": "a measured one from the Crystallography Open Database", "before_relaxation": {"space_group": "P6_3mc", "cell": {"a": 3.823, "c": 6.261}, "sites": [["Zn", "2b", "1/3", "2/3", 0], ["S", "2b", "1/3", "2/3", 0.3748]]}}, "values": {"volume_Å3_per_atom": 19.41, "density_g_per_cm3": 4.17, "formation_energy_eV_per_atom": -0.948, "band_gap_eV": 2.76, "least_direct_gap_eV": 2.76, "magnetic_order": "none"}, "measured": ["Measured at an unlisted temperature: a = 3.823 Å and c = 6.261 Å (Kisi and Elcombe, Acta Crystallographica C, 1989; COD 1100044). The relaxed volume is 2.0% smaller. In the measured cell, the relaxed fractional coordinates put every atom within 0.01 Å of its measured place."], "notes_on_the_results": {"notes": ["Relaxed ZnS: space group P6_3mc, 4 atoms in the primitive cell, 19.41 Å³ per atom, 4.17 g/cm³", "Neighbours: Zn has 4 S at 2.33 Å [ZnS₄ tetrahedron]. S has 4 Zn at 2.33 Å. The shortest Zn–Zn distance is 3.79 Å.", "Formation energy: −0.948 eV per atom, from hcp Zn (space group P6_3/mmc) and orthorhombic S₈ (space group Fddd).", "Magnetism: no moments survive from a start with parallel spins.", "Band gap (SCAN): 2.76 eV, direct, at Γ."]}, "run_times": {"this_calculation": ["VASP, SCAN single point, 2 runs (4 atoms): 84 s (320 k-points) and 96 s (75 k-points, spin-polarised, light settings) on 4 vCPUs.", "The learned potential PET-OMat, finite-difference Hessian to precondition DFT's relaxation (4 atoms): 9 s on 4 vCPUs (AMD EPYC).", "VASP, SCAN relaxation (4 atoms, 75 k-points, 3 steps): 2.7 min on 4 vCPUs (Intel Xeon).", "VASP, SCAN single point with band energies (4 atoms, 144 k-points, bands at 91 k-points): 5.9 min on 4 vCPUs (Intel Xeon).", "Together these used 47 vCPU-minutes."]}}